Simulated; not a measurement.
{"formula": "Ga3AsTe3", "space_group": "Pmn2_1", "property": "relaxed structure and formation energy", "method": {"name": "r²SCAN+rVV10", "program": "dft"}, "notes": ["A learned potential took the relaxation's first steps, and DFT finished it. No distortion of lower symmetry was looked for, except any that an order of spins or orbitals brings, so the crystal may be unstable against one.", "The values with spin–orbit coupling rest on a further run, with no atom moved. All the others leave it out.", "The hull is built from a list of measured and predicted phases of these elements, in the same method. Most of those were relaxed by a learned potential and then loosely by DFT, which in a few left the potential's cell as it was.", "A label such as Ga1 counts that element's sites, in the structure's order.", "The formation energy is relative to α-Ga, grey As and trigonal Te.", "The relaxed crystal is itself among the listed phases, one from the Materials Project."], "caution": "Some of these results are doubtful; see the notes after them.", "structure": {"cell": {"a": 4.104, "b": 16.534, "c": 5.875}, "sites": [["Ga", "2a", 0, 0.0555, 0], ["Ga", "2a", 0, 0.5689, 0.0201], ["Ga", "2a", 0, 0.8165, 0.0262], ["As", "2a", 0, 0.9399, 0.2608], ["Te", "2a", 0, 0.1911, 0.2392], ["Te", "2a", 0, 0.4283, 0.2334], ["Te", "2a", 0, 0.6917, 0.2842]], "relaxed_in": "r²SCAN+rVV10", "before_relaxation": {"source": "a calculated one from the Alexandria database", "space_group": "Pmn2_1", "cell": {"a": 4.176, "b": 16.805, "c": 5.971}, "sites": [["Ga", "2a", 0, 0.0558, 0], ["Ga", "2a", 0, 0.5687, 0.0191], ["Ga", "2a", 0, 0.8162, 0.0248], ["As", "2a", 0, 0.9396, 0.2604], ["Te", "2a", 0, 0.1914, 0.2382], ["Te", "2a", 0, 0.4282, 0.2325], ["Te", "2a", 0, 0.6914, 0.2831]]}}, "values": {"formation_energy_eV_per_atom": -0.382, "energy_above_hull_meV_per_atom": 17, "cohesive_energy_eV_per_atom": 3.19, "band_gap_eV": 0.34, "gap_is_direct": true, "least_direct_gap_eV": 0.34, "density_g_per_cm3": 5.56, "volume_Å3_per_atom": 28.48, "magnetic_order": "none", "formation_energy_with_spin_orbit_eV_per_atom": -0.377, "band_gap_with_spin_orbit_eV": 0.34, "least_direct_gap_with_spin_orbit_eV": 0.34, "dimensions_of_bonding": 3, "is_polar": true, "nearest_neighbours_Å": {"Ga–As": 2.45, "Ga–Te": 2.56}, "neighbours": {"Ga1": "3 As (1 at 2.45 and 2 at 2.49 Å) and 1 Te at 2.65 Å [GaAs₃Te tetrahedron, angles 106 to 112°]", "Ga2": "4 Te (1 at 2.56, 1 at 2.64 and 2 at 2.66 Å) [GaTe₄ tetrahedron, angles 101 to 114°]", "Ga3": "1 As at 2.46 Å and 3 Te (1 at 2.56 and 2 at 2.66 Å) [GaAsTe₃ tetrahedron, angles 101 to 113°]", "As": "4 Ga (1 at 2.45, 1 at 2.46 and 2 at 2.49 Å)", "Te1 and Te2": "3 Ga at 2.64 to 2.66 Å", "Te3": "2 Ga at 2.56 Å (106° apart)"}, "shortest_distances_of_other_pairs_Å": {"Ga–Ga": 3.95}, "lowest_mixture_of_other_formulas": [{"formula": "Ga2Te3", "space_group": "Cc", "share_of_atoms": 0.714, "formation_energy_eV_per_atom": -0.382, "structure_is_from": "the Materials Project"}, {"formula": "GaAs", "space_group": "F-43m", "share_of_atoms": 0.286, "formation_energy_eV_per_atom": -0.441, "structure_is_from": "the Materials Project"}], "energy_above_that_mixture_meV_per_atom": 17}, "notes_on_the_results": {"notes": ["With a gap as narrow as this crystal's, r²SCAN+rVV10 can put the wrong valley lowest, as it does in Ge.", "Through its 3 As and 1 Te, Ga1 shares corners with 11 Ga (Ga–As/Te–Ga 107 to 111°). Through its 4 Te, Ga2 shares corners with 7 Ga (Ga–Te–Ga 101 to 107°). Through its 1 As and 3 Te, Ga3 shares corners with 8 Ga (Ga–As/Te–Ga 101 to 110°).", "Learned potentials relaxed some other structures of this formula and put them higher, and DFT didn't calculate them, so one may still be lower. The nearest is in space group Cm, and is estimated to lie about 5 meV per atom higher.", "No moments survive from a start with parallel spins.", "The band gap is direct, at Γ.", "Spin–orbit coupling changes the gap by at most a third, and on average narrows the direct gaps by under a third of the least one, so the bands are taken not to be inverted by it.", "In r²SCAN+rVV10, a gap as narrow as this crystal's is often half the real one, or less."], "on_the_method": {"known_error": "On compounds with a large volume per atom in our tests, it missed measured formation enthalpies by 0.06 eV per atom and volumes by 1.7% on average. Its competing phases and elements may have used any of our builds. Put on one zero, their energies agreed within 0.13 meV per atom in nine of ten, but about one magnetic run in fifty ended in another state."}}, "run_times": {"relaxation_and_ground_state": ["The learned potential PET-MAD, first guess at the structure, which DFT may not use (14 atoms): 18 s on 4 vCPUs (AMD EPYC).", "r²SCAN+rVV10 single point, 5 runs (14 atoms): from 12 s (30 k-points, light settings) to 52 s (112 k-points) on 4 vCPUs, summing to 2.4 min.", "r²SCAN+rVV10 relaxation (14 atoms, 48 k-points, 5 steps): 16 s on 16 vCPUs (AMD EPYC).", "r²SCAN+rVV10 single point with band energies, 2 runs (14 atoms, 72 k-points): 12 s (bands at 22 k-points) and 22 s (bands at 82 k-points) on 16 vCPUs (AMD EPYC).", "r²SCAN+rVV10+SOC single point with band energies, 2 runs (14 atoms, 30 k-points): 28 s (bands at 13 k-points) and 39 s (with a search for the band edges over many further k-points) on 16 vCPUs (AMD EPYC).", "Together these used 42 vCPU-minutes."]}}